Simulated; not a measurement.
{"formula": "TaF5", "space_group": "Cc", "property": "spin–orbit splittings at the band edges", "method": {"name": "r²SCAN with spin–orbit coupling", "program": "dft", "known_error": "In our tests on 11 semiconductors with no atom heavier than tellurium, r²SCAN's split-off energies were typically 5% under the measured ones (in Carrier and Wei, arXiv:cond-mat/0403409), while its gaps are usually too narrow, and its spin splittings have had only one test against measurement (Sakano et al., arXiv:1205.3005)."}, "notes": ["The bands, and so the gap, were made self-consistent with spin–orbit coupling, with no atom moved.", "Coordinates of k are in the reciprocal axes of the conventional cell.", "The remaining notes are on the crystal's structure and ground state.", "The gap of a halide in r²SCAN+rVV10 is typically 25 to 35% too narrow, by our tests.", "With spin–orbit coupling a gap in r²SCAN+rVV10 is usually too narrow, so it needn't be nearer the real one than the gap without."], "caution": "The crystal's structure or ground state is in some doubt; see the notes after the results.", "values": {"r²SCAN_gap_without_the_coupling_eV": 6.39, "r²SCAN_gap_with_the_coupling_eV": 6.2, "valence_top_at": "near k = (0.64, 0.44, 0.07)", "conduction_bottom_at": "near k = (0.01, 0.35, −0.01)", "valence_spin_splitting_meV": 1, "valence_spin_splitting_coefficient_α_eV_Å": "under 0.05", "conduction_spin_splitting_meV": 51}, "structure": {"cell": {"a": 9.406, "b": 4.786, "c": 7.748, "beta": 115.29}, "sites": [["Ta", "4a", 0, 0.024, 0], ["F", "4a", 0.0014, 0.1592, 0.7701], ["F", "4a", 0.0913, 0.3229, 0.5018], ["F", "4a", 0.1956, 0.1468, 0.1812], ["F", "4a", 0.3065, 0.3434, 0.9019], ["F", "4a", 0.4084, 0.1946, 0.5854]], "relaxed_in": "r²SCAN+rVV10", "starting_structure": "a calculated one from the Alexandria database"}, "ground_state": {"method": "r²SCAN+rVV10", "program": "dft", "energy_above_hull_meV_per_atom": 69, "magnetic_order": "none"}, "notes_on_the_results": {"notes": ["Without the coupling, neither edge is a threefold level that lies clear of the other bands, so no split-off energy is given.", "Spins at the valence edge: the band's two branches lie within 1 meV of each other. Near the zone-boundary point k = (0.5, 0.5, 0) they have no splitting that is linear in k, or one with a coefficient under 0.05 eV Å.", "Spins at the conduction edge: the band's two branches lie 51 meV apart. The edge is a valley away from the k-points at which time reversal makes them meet, so it has no linear coefficient. Of such points the band comes nearest to the edge at the zone-boundary point k = (0.5, 0.5, 0), 28 meV higher, near which its branches part by 2αk, with α of 0.14 eV Å roughly along [0 3 −1], 0.09 roughly along [3 −1 3], and next to nothing at right angles to both.", "The remaining notes are on the crystal's structure and ground state.", "The crystal's relaxation moved far from the starting structure.", "The crystal lies 69 meV per atom above another structure of this formula, a measured one (COD 1528377) in space group C2/m."]}, "run_times": {"this_property": ["r²SCAN single point, 2 runs (12 atoms): 7 s (60 k-points) and 30 s (240 k-points) on 4 vCPUs (Intel Xeon).", "r²SCAN single point with band energies (12 atoms, 60 k-points, bands at 136 k-points): 13 s on 16 vCPUs (Intel Xeon).", "r²SCAN single point with band energies, 2 runs (12 atoms, 60 k-points): 14 s (bands at 17 k-points) and 25 s (bands at 81 k-points) on 4 vCPUs (Intel Xeon).", "r²SCAN+SOC single point with band energies (12 atoms, 60 k-points, with a search for the band edges over many further k-points): 25 s on 16 vCPUs (Intel Xeon).", "Together these used 15 vCPU-minutes."]}}